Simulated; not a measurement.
{"reaction": "SiF3(NHMe) → SiF3 + NHMe", "what": "Loss of NHMe from trifluoro(methylamino)silane as a radical, in the gas", "ligands": {"NHMe": "methylamido"}, "about": "Each species is calculated as one uncharged molecule in vacuum, in its lowest form found, whatever its form in a real solid, liquid or vapour. Molecules are chosen to fill series, and some have never been made.", "series": ["Loss of X from SiF3X as a radical, in the gas", "Loss of NHMe from Si(NHMe)Z3 as a radical, in the gas"], "method": {"program": "The DFT code, in Gaussian basis sets, with all electrons and scalar relativity (X2C).", "structures": "Shapes, conformers and spins were searched with the learned potential OrbMol-v2. The lowest few of each spin were then relaxed in PBE0-D3(BJ), which also gave the harmonic vibrations. That used x2c-TZVPPall on C and H, and the energies' basis on other atoms.", "energies": "Single points on those structures, each with a search for lower electronic states, in x2c-TZVPPall (quadruple zeta from K on) with added diffuse functions, and with no counterpoise correction. Open shells are unrestricted, and so is a singlet where that lowers it. Each species has the spin that is lowest in ωB97M-V, which is the main method. ωB97M(2) is a double hybrid.", "CCSD(T)": "On restricted Hartree–Fock orbitals, in x2c-TZVPPall, plus MP2's change on going to x2c-QZVPPall with added diffuse functions. Hf to Hg instead have cc-pwCVTZ-PP and cc-pwCVQZ-PP, with core potentials. The valence is correlated, with any shells just under it, and the rest is frozen. It isn't extrapolated to a complete basis.", "thermal_terms": "An ideal gas at 1 bar, of rigid rotors with PBE0-D3(BJ)'s unscaled harmonic vibrations. The entropy of modes under about 100 cm⁻¹ is damped by Grimme's formula. Only one conformer counts, so entropies and free energies of floppy molecules are rough. All the methods share these terms, and the spin–orbit shift.", "charges_and_bond_orders": "Intrinsic charges and spin populations come from the DFT code's own form of intrinsic atomic orbitals, and bond orders are Wiberg–Mayer indices in similar orbitals.", "spin_orbit_coupling": "Only degenerate radicals' first-order lowering is counted, from their PBE0 orbitals, or for a free atom from the DFT code's built-in PBE atom."}, "check_against_measurements": "This reaction counts as unchecked, as the check had too few cases like it. On 36 measured main-group bond enthalpies (nearly all to H, halogens or alkyls, and none of them to Ga or In), ωB97M-V is off by a mean of 10 kJ/mol (3.1%), and passes the marks that were set beforehand.", "check_of_the_search": "Of 139 random reactions that were searched again, with 2.5 times the effort and other random starts, 0 of 263 species and 2 of 32 saddles came out over 4 kJ/mol lower. The largest fall in a barrier was 41 kJ/mol (13%). The reaction enthalpies moved by a mean of 0.1 kJ/mol (0.04%). That leaves out 1 whose repeat hadn't ended.", "products_less_reactants": {"enthalpy_at_298_K_kJ_per_mol": {"ωB97M-V": 472.5, "PBE0-D3(BJ)": 446.9, "r²SCAN-D4": 434.5, "ωB97M(2)": 470.2, "CCSD(T)": 470.7}, "agreement": "The 5 values agree on its sign. They span 38 kJ/mol, or 8% of ωB97M-V's.", "its_parts_kJ_per_mol": {"ωB97M-V electronic energy": 488.2, "spin–orbit shift": 0.0, "PBE0-D3(BJ) zero-point energy": -18.4, "heating to 298 K": 2.7}, "PBE0-D3(BJ)_entropy_at_298_K_J_per_mol_K": 173, "ωB97M-V_Gibbs_energy_at_1_bar_kJ_per_mol": {"298 K": 421, "500 K": 385, "700 K": 349}, "D3(BJ)_dispersion's_part_of_PBE0's_value_kJ_per_mol": 7.0}, "the_broken_bond_in_PBE0-D3(BJ)": {"ligand": "NHMe", "distances_Å": {"Si–N": 1.669}, "bond_order": 0.91, "relaxed_force_constant_N_per_m": 525, "ligand's_intrinsic_charge_e": -0.34, "ligand's_Bader_charge_e": -0.75, "electronic_energy_to_part_the_unrelaxed_fragments_kJ_per_mol": 470, "their_relaxation_afterwards_kJ_per_mol": {"the rest": -1, "the ligand": -7}}, "ceilings_on_the_rate": {"method": "A rough ceiling, as no path was searched: the equilibrium constant, times the rate at which the two products would rejoin if every collision of hard spheres 5 Å across did so, and at most kT/h. A barrier to rejoining, a change of spin or the need to line up makes the real rate lower, perhaps by powers of ten. It's the forward rate alone, in the high-pressure limit, so a small molecule at a reactor's pressure can be far slower, and a surface far faster. The rates aren't checked against measurements, and an error of 10 kJ/mol changes one 8-fold at 300 °C. The methods share their entropies, whose error can be tenfold too, and isn't in the spread.", "200 °C": {"log10_of_the_rate_per_s": {"ωB97M-V": -33.1, "PBE0-D3(BJ)": -30.3, "r²SCAN-D4": -28.9, "ωB97M(2)": -32.9, "CCSD(T)": -32.9}, "spread_across_methods_in_powers_of_ten": 4.2, "in_ωB97M-V": {"set_by": "the products' parting", "ΔH_kJ_per_mol": 471, "log10_of_the_prefactor_of_exp(−ΔH/RT)_per_s": 18.9}}, "300 °C": {"log10_of_the_rate_per_s": {"ωB97M-V": -24.0, "PBE0-D3(BJ)": -21.7, "r²SCAN-D4": -20.5, "ωB97M(2)": -23.8, "CCSD(T)": -23.8}, "spread_across_methods_in_powers_of_ten": 3.5, "in_ωB97M-V": {"set_by": "the products' parting", "ΔH_kJ_per_mol": 471, "log10_of_the_prefactor_of_exp(−ΔH/RT)_per_s": 18.9}}, "400 °C": {"log10_of_the_rate_per_s": {"ωB97M-V": -17.6, "PBE0-D3(BJ)": -15.6, "r²SCAN-D4": -14.7, "ωB97M(2)": -17.4, "CCSD(T)": -17.5}, "spread_across_methods_in_powers_of_ten": 3.0, "in_ωB97M-V": {"set_by": "the products' parting", "ΔH_kJ_per_mol": 470, "log10_of_the_prefactor_of_exp(−ΔH/RT)_per_s": 18.8}}}, "species": [{"species": "SiF3(NHMe)", "name": "trifluoro(methylamino)silane", "formula": "CH4F3NSi", "spin": "singlet", "starts_relaxed": {"by the learned potential": 16, "by DFT, until clearly higher": 1}, "in_PBE0-D3(BJ)": {"bonds_to_the_centre": [{"ligand": "F", "count": 3, "distances_Å": {"Si–F": 1.577}, "bond_order": 0.68, "relaxed_force_constant_N_per_m": 572, "ligand's_intrinsic_charge_e": -0.55}, {"ligand": "NHMe", "count": 1, "distances_Å": {"Si–N": 1.669}, "bond_order": 0.91, "relaxed_force_constant_N_per_m": 525, "ligand's_intrinsic_charge_e": -0.34}], "angles_degrees": {"F–Si–F": [105, 107, 110], "F–Si–N": [109, 111, 115]}, "centre's_charge_e": {"intrinsic": 2.0, "Bader": 3.29}, "dipole_moment_D": 2.97, "highest_filled_level_eV": -7.83, "orbital_gap_eV": 7.42, "zero_point_energy_kJ_per_mol": 169.1, "entropy_at_298_K_J_per_mol_K": 355, "strongest_harmonic_infrared_bands_[cm⁻¹,km/mol]": [[387, 97], [926, 183], [957, 203], [986, 188], [1171, 124]], "atoms_Å": "Si 0.000 0.000 0.000; F -0.006 0.001 -1.577; F -0.701 1.357 0.401; F 1.480 0.078 0.532; C -2.004 -1.914 0.190; N -0.718 -1.382 0.600; H -2.796 -1.694 0.911; H -2.296 -1.478 -0.766; H -1.952 -2.995 0.048; H -0.326 -1.806 1.423"}}, {"species": "SiF3", "name": "silicon trifluoride", "formula": "F3Si", "spin": "doublet", "⟨S²⟩_in_ωB97M-V": 0.751, "starts_relaxed": {"by the learned potential": 16, "by DFT, until clearly higher": 3}, "in_PBE0-D3(BJ)": {"bonds_to_the_centre": [{"ligand": "F", "count": 3, "distances_Å": {"Si–F": 1.581}, "bond_order": 0.73, "relaxed_force_constant_N_per_m": 555, "ligand's_intrinsic_charge_e": -0.54}], "angles_degrees": {"F–Si–F": [108]}, "centre's_charge_e": {"intrinsic": 1.63, "Bader": 2.55}, "centre's_intrinsic_spin_population": 0.83, "dipole_moment_D": 1.11, "highest_filled_level_eV": -7.92, "orbital_gap_eV": 4.48, "zero_point_energy_kJ_per_mol": 22.1, "entropy_at_298_K_J_per_mol_K": 283, "strongest_harmonic_infrared_bands_[cm⁻¹,km/mol]": [[282, 20], [399, 58], [826, 75], [954, 371]], "atoms_Å": "Si 0.000 0.000 0.000; F -1.015 0.765 0.940; F -0.079 0.652 -1.438; F 1.459 0.234 0.562"}}, {"species": "NHMe", "name": "methylaminyl radical", "formula": "CH4N", "smiles": "C[NH]", "spin": "doublet", "⟨S²⟩_in_ωB97M-V": 0.754}], "run_times": ["search over shapes, conformers and spins, with the learned potential OrbMol-v2, 3 runs (4 to 10 atoms): 15 to 37 s each on 4 vCPUs (AMD EPYC).", "PBE0-D3(BJ) relaxations and vibrations, in the DFT code, 3 runs (4 to 10 atoms): 23 to 65 s each on 4 vCPUs (AMD EPYC).", "single points in four functionals, with PBE0's charges and bond orders, in the DFT code, 3 runs (4 to 10 atoms): 13 to 50 s each on 4 vCPUs (AMD EPYC).", "CCSD(T) in a triple-zeta basis, and MP2 in a quadruple-zeta one, in the DFT code (10 atoms): 60 s on 8 vCPUs (AMD EPYC).", "CCSD(T) in a triple-zeta basis, and MP2 in a quadruple-zeta one, in the DFT code, 2 runs (4 to 6 atoms): 11 to 16 s each on 4 vCPUs (AMD EPYC).", "PBE0-D3(BJ) single points of the two unrelaxed fragments, in the DFT code (4 atoms): 6 s on 4 vCPUs (AMD EPYC)."]}